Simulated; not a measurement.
{"material": "amorphous In₇₉Sn₁₃Ga₈ oxide", "nominal_atomic_percent": {"Ga": 3.12, "In": 30.8, "O": 61.01, "Sn": 5.07}, "how_its_cells_were_made": "The learned potential PET-MAD-S 1.6 cooled 6 melts of about 100 atoms (starting temperature 3400 to 3600 K) at 76 to 670 K/ps, with its pressure corrected to DFT's, to 45% of their starting temperature, and then to 300 K in a few ps. VASP, in r²SCAN+rVV10 without spin, then relaxed each glass's atoms and volume at 0 K. Springs kept the hot anions from pairing. So fast a quench leaves more disorder than a real glass has, and the composition may really crystallise or unmix.", "cell": "Number 5 of 6. One cell's values scatter about the glass's.", "atoms_in_the_cell": {"Ga": 4, "In": 30, "O": 61, "Sn": 5}, "structure": {"method": "A learned potential's quench, last relaxed in r²SCAN+rVV10 by our DFT code.", "cubic_cell_side_angstrom": 10.94, "positions_angstrom": {"Ga": [[10.89, 5.76, 10.59], [5.58, 3.1, 6.39], [7.51, 10.2, 10.36], [5.81, 5.08, 1.31]], "In": [[2.89, 10.31, 0.55], [0.17, 9.01, 6.2], [7.23, 3.26, 3.74], [8.69, 9.19, 3.86], [7.57, 8.91, 6.93], [2.9, 5.89, 1.61], [2.71, 0.65, 5.72], [6.52, 6.0, 6.87], [0.35, 8.38, 1.46], [6.09, 9.13, 1.98], [2.94, 5.4, 6.65], [2.66, 2.37, 8.27], [10.3, 2.93, 8.97], [8.31, 3.93, 0.25], [5.5, 1.29, 1.03], [8.75, 6.44, 2.06], [0.63, 6.51, 4.39], [4.9, 7.44, 9.71], [1.73, 8.04, 9.33], [9.16, 0.96, 1.31], [8.17, 7.26, 9.85], [5.78, 0.47, 4.79], [3.91, 8.27, 6.55], [5.25, 3.92, 9.38], [2.96, 8.82, 3.69], [5.82, 6.51, 3.99], [5.04, 10.53, 8.49], [3.57, 3.15, 3.56], [7.94, 1.43, 7.26], [10.75, 3.53, 2.6]], "O": [[6.12, 0.5, 9.92], [7.0, 7.49, 5.48], [3.41, 0.51, 7.74], [5.52, 8.55, 7.88], [9.0, 2.21, 10.46], [9.77, 1.02, 8.05], [10.82, 2.14, 4.24], [1.01, 9.6, 10.7], [9.41, 10.46, 10.74], [3.32, 1.38, 0.56], [9.37, 4.94, 9.47], [6.53, 2.84, 7.98], [6.33, 4.5, 5.4], [4.44, 2.0, 5.43], [4.05, 9.93, 5.22], [6.83, 10.11, 3.77], [7.1, 5.15, 2.82], [10.42, 7.02, 6.05], [3.64, 9.15, 9.89], [5.52, 2.17, 2.98], [8.24, 9.24, 8.87], [7.39, 5.81, 0.37], [10.06, 4.97, 1.28], [7.27, 0.01, 1.2], [10.48, 4.76, 4.3], [2.02, 3.91, 1.93], [6.53, 10.85, 6.89], [1.13, 10.38, 4.96], [1.83, 7.15, 2.84], [2.05, 7.86, 5.51], [6.55, 8.51, 10.8], [1.04, 1.47, 9.6], [9.71, 7.39, 0.36], [4.12, 3.83, 7.42], [0.81, 9.57, 8.06], [3.16, 7.02, 8.16], [2.55, 1.33, 3.68], [4.52, 5.99, 0.27], [0.7, 4.01, 10.25], [7.24, 1.99, 5.37], [1.5, 6.81, 0.24], [0.06, 6.85, 8.98], [4.6, 7.81, 2.88], [9.95, 10.55, 2.75], [7.45, 7.81, 2.78], [1.01, 4.85, 7.17], [1.73, 9.85, 2.32], [10.17, 7.71, 3.19], [5.91, 5.8, 8.82], [4.55, 6.44, 5.79], [0.41, 1.7, 1.52], [2.26, 4.33, 4.87], [1.42, 2.06, 6.68], [9.71, 3.71, 6.99], [6.08, 3.41, 0.36], [8.29, 6.75, 7.78], [4.5, 4.94, 2.74], [8.65, 2.82, 2.25], [4.54, 10.42, 1.78], [9.17, 9.68, 5.81], [3.29, 3.43, 9.9]], "Sn": [[0.74, 0.52, 3.29], [10.08, 5.75, 7.58], [0.45, 3.48, 5.67], [10.78, 10.73, 9.35], [1.86, 2.69, 0.28]]}}, "density": {"method": "The volume that VASP's r²SCAN+rVV10 gave after the learned potential's quench.", "known_error": "It was 4% from the measured density (root mean square) in 45 oxide glasses and dense films.", "g_per_cm3": 6.71}, "thermal_conductivity": {"method": "Calculated by the harmonic theory of Allen and Feldman, in r²SCAN+rVV10 without spin, by our plane-wave PAW DFT code. That relaxed the cell's atoms again at its volume, to 0.003 eV/Å, and found its force constants by perturbation theory, at 500 eV and Γ. They were interpolated to 4×4×4 wavevectors, with the long-ranged forces of the Born charges. A mode's diffusivity sums its couplings to the others by the heat flux, and we gave that sum's delta function a Gaussian's standard deviation of 1 meV, which is four spacings of the lower half of the modes. The modes have Bose–Einstein statistics, and the structure is frozen at every temperature. Anharmonicity, the long free paths of sound waves, any electrons' heat and a film's interfaces are left out.", "known_error": "It usually reads low, and it failed its check on films. For about 55 bulk oxide glasses at room temperature, it gave a median 0.8 of the measured value, and 0.65 to 1.1 for eight in ten. About a quarter of those were measured as diffusivities, which we multiplied by our own heat capacities. For 19 oxide and nitride films the median was 0.8 too, but that range was 0.5 to 1.6, and it predicted the changes between one laboratory's films no better than assuming none. In–Zn and In–Ga–Zn oxides read 0.45 to 0.75, and no oxide of Hf or Zr could be checked. Other temperatures are nearly unchecked, and the cold values can be much lower still, as Si₃N₄'s was at 100 K.", "at_300_k_w_per_m_k": 0.778, "along_x_y_and_z_at_300_k_w_per_m_k": [0.761, 0.774, 0.801], "by_temperature_w_per_m_k": {"100 K": 0.429, "150 K": 0.568, "200 K": 0.666, "250 K": 0.733, "300 K": 0.778, "400 K": 0.833, "500 K": 0.863, "600 K": 0.88}}, "dielectric_response": {"method": "Perturbation theory in r²SCAN+rVV10 by our DFT code, on a shifted 2×2×2 mesh, with the ions' part from the harmonic modes at Γ. One soft mode can dominate that part in a cell.", "known_error": "These weren't themselves checked against measurements. In 356 oxide cells both constants were a median 2% above those of a method in VASP, whose static constant erred by about 25% against measured oxides. That one was 1.6 to 1.8 times too high for five of nine films with much La or Zr, and only 0.4 to 0.6 of the four highest measured constants, those of Nb₂O₅, SrTa₂O₆, LaLuO₃ and a bismuth borate.", "electronic_dielectric_constant": 4.38, "static_dielectric_constant": 15.8, "mean_born_charges_e": {"Ga": 2.95, "In": 3.27, "O": -2.13, "Sn": 4.06}}, "notes_on_the_results": {"remarks": ["3 of the 6 melts showed Bragg peaks at first, and ended amorphous only when cooled again, faster."]}, "run_times": ["r²SCAN+rVV10 relaxation, perturbation theory with a field and Allen–Feldman sums in our DFT code (100 atoms): 654 s on 16 vCPUs (AMD EPYC)."]}